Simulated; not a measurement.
{"formula": "Li3PbMnO6", "space_group": "P1", "property": "band gap", "method": {"name": "HSE06, without phonons or spin–orbit coupling, but for the values that name the coupling", "program": "dft", "known_error": "In our tests on 44 magnetic insulators of 3d metals, HSE06 missed the measured gap, mostly an edge of absorption, by 0.7 eV on average, and was usually too wide."}, "notes": ["Whether the gap is direct is judged in the zone of the magnetic cell, which is twice as large as the crystal's primitive cell and folds its bands.", "That is with the moments along c, and is only an estimate, since a magnet's band edges may be other states in the two methods.", "The remaining notes are on the crystal's structure and ground state.", "r²SCAN can choose the wrong magnetic order, or give one to a crystal that really has none."], "structure": {"cell": {"a": 5.127, "b": 5.233, "c": 5.476, "alpha": 63.44, "beta": 62.97, "gamma": 70.06}, "sites": [["Li", "1a", 0, 0, 0], ["Li", "1a", 0.0897, 0.2622, 0.4748], ["Li", "1a", 0.3581, 0.2837, 0.9657], ["Pb", "1a", 0.707, 0.76, 0.7305], ["Mn", "1a", 0.3813, 0.6669, 0.3995], ["O", "1a", 0.0596, 0.9709, 0.3374], ["O", "1a", 0.0928, 0.4373, 0.7375], ["O", "1a", 0.3175, 0.9036, 0.6445], ["O", "1a", 0.3937, 0.4949, 0.1857], ["O", "1a", 0.6352, 0.9163, 0.061], ["O", "1a", 0.6514, 0.4556, 0.5542]], "relaxed_in": "r²SCAN", "starting_structure": "a calculated one from the Open Quantum Materials Database"}, "values": {"band_gap_eV": 1.38, "gap_type": "indirect, but nearly direct", "least_direct_gap_eV": 1.39, "band_gap_with_spin_orbit_eV": 1.37}, "ground_state": {"method": "r²SCAN", "program": "dft", "energy_above_hull_meV_per_atom": 153, "band_gap_eV": 0.7, "band_gap_with_spin_orbit_eV": 0.69, "magnetic_order": "antiferromagnetic"}, "notes_on_the_results": {"notes": ["The gap with spin–orbit coupling is HSE06's, less the 0.01 eV that the coupling takes from the gap in r²SCAN on this structure.", "The coupling changes the ground state's gap by at most a third, and on average narrows its direct gaps by under a third of the least one, so the bands are taken not to be inverted by it.", "The remaining notes are on the crystal's structure and ground state.", "The crystal's relaxation began in space group C2 with 11 atoms in the primitive cell, and didn't keep that symmetry."]}, "run_times": {"this_property": ["HSE06 single point with band energies (22 atoms, 32 k-points, bands at 5 k-points, spin-polarised): 2.2 min on 16 vCPUs (Intel Xeon).", "PBEsol+U single point (22 atoms, 12 k-points, spin-polarised): 16 s on 4 vCPUs (Intel Xeon).", "PBEsol+U single point, 5 runs (22 atoms, 12 k-points, spin-polarised): 6 to 12 s each on 16 vCPUs (Intel Xeon), summing to 41 s.", "PBEsol+U search for the lowest filling of the orbitals (22 atoms, 12 k-points, spin-polarised, light settings): 13 s on 4 vCPUs (Intel Xeon).", "HSE06 single point with band energies (22 atoms, 32 k-points, bands at 5 k-points, spin-polarised): 7.8 min on 16 vCPUs (Intel Xeon).", "Together these used 2.9 vCPU-hours."]}}